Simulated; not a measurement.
{"formula": "YScAu2Sn2", "space_group": "Pm", "property": "Mössbauer parameters", "of": {"nucleus": "197Au"}, "method": {"name": "r²SCAN", "program": "dft", "known_error": "Those of linear gold(I) were 11 to 38% too small, and those of square-planar gold(III) up to 1.9 mm/s off, most of all where the measured one is near zero."}, "notes": ["Spin–orbit coupling is left out, which can move the gradients at and beside Au and Sn. In our tests it moved some heavy elements' by next to nothing, and Bi's in Bi₂Se₃ by over half.", "Where the asymmetry is near 1, the signs and Vzz's axis say little.", "The line was fitted to shifts from −1.47 to +2.45 mm/s, so one outside that range may be further off.", "The remaining notes are on the crystal's structure and ground state.", "In an intermetallic compound, boride, carbide or silicide of a transition metal, the gap in r²SCAN can be too wide as well as too narrow.", "With spin–orbit coupling a gap in r²SCAN is usually too narrow, so it needn't be nearer the real one than the gap without."], "values": {"sites": {"Au1": {"isomer_shift_mm_per_s": null, "quadrupole_splitting_mm_per_s": -0.08, "Vzz_1e21_V_per_m2": -0.76, "asymmetry": 0.2, "Vzz_axis": "along its bonds to Sn and Y"}, "Au2": {"isomer_shift_mm_per_s": null, "quadrupole_splitting_mm_per_s": -0.38, "Vzz_1e21_V_per_m2": -3.55, "asymmetry": 0.09, "Vzz_axis": "along its bonds to Sn and Y"}, "Au3": {"isomer_shift_mm_per_s": null, "quadrupole_splitting_mm_per_s": -0.64, "Vzz_1e21_V_per_m2": -5.36, "asymmetry": 0.93, "Vzz_axis": "along a"}, "Au4": {"isomer_shift_mm_per_s": null, "quadrupole_splitting_mm_per_s": -0.41, "Vzz_1e21_V_per_m2": -3.87, "asymmetry": 0.12, "Vzz_axis": "along its bonds to Sn and Y"}, "Au5": {"isomer_shift_mm_per_s": null, "quadrupole_splitting_mm_per_s": -0.66, "Vzz_1e21_V_per_m2": -5.65, "asymmetry": 0.77, "Vzz_axis": "along b"}, "Au6": {"isomer_shift_mm_per_s": null, "quadrupole_splitting_mm_per_s": 0.71, "Vzz_1e21_V_per_m2": 6.62, "asymmetry": 0.19, "Vzz_axis": "along its bonds to Sc and Sn"}, "Au7": {"isomer_shift_mm_per_s": null, "quadrupole_splitting_mm_per_s": -0.68, "Vzz_1e21_V_per_m2": -5.86, "asymmetry": 0.8, "Vzz_axis": "along b"}, "Au8": {"isomer_shift_mm_per_s": null, "quadrupole_splitting_mm_per_s": -0.35, "Vzz_1e21_V_per_m2": -3.31, "asymmetry": 0.13, "Vzz_axis": "along its bonds to Sn and Y"}}}, "structure": {"cell": {"a": 9.316, "b": 4.655, "c": 13.965, "beta": 109.42}, "sites": [["Y", "1a", 0, 0, 0], ["Y", "1a", 0.2497, 0, 0.4976], ["Y", "1a", 0.5022, 0, 0.9997], ["Y", "1b", 0.1238, 0.5, 0.7467], ["Sc", "1a", 0.7481, 0, 0.4965], ["Sc", "1b", 0.376, 0.5, 0.2495], ["Sc", "1b", 0.6262, 0.5, 0.747], ["Sc", "1b", 0.8754, 0.5, 0.2502], ["Au", "1a", 0.1871, 0, 0.8736], ["Au", "1a", 0.4412, 0, 0.3702], ["Au", "1a", 0.6862, 0, 0.8673], ["Au", "1a", 0.9305, 0, 0.3711], ["Au", "1b", 0.0658, 0.5, 0.132], ["Au", "1b", 0.3221, 0.5, 0.6254], ["Au", "1b", 0.5677, 0.5, 0.1312], ["Au", "1b", 0.8043, 0.5, 0.6183], ["Sn", "1a", 0.126, 0, 0.2513], ["Sn", "1a", 0.3791, 0, 0.7483], ["Sn", "1a", 0.6263, 0, 0.2504], ["Sn", "1a", 0.8691, 0, 0.7431], ["Sn", "1b", 0.2525, 0.5, 0.0034], ["Sn", "1b", 0.5018, 0.5, 0.4947], ["Sn", "1b", 0.7509, 0.5, 0.9988], ["Sn", "1b", 0.9946, 0.5, 0.4959]], "relaxed_in": "r²SCAN", "starting_structure": "a calculated one from the Open Quantum Materials Database"}, "ground_state": {"method": "r²SCAN", "program": "dft", "energy_above_hull_meV_per_atom": 10, "magnetic_order": "none"}, "notes_on_the_results": {"notes": ["The parameters are for atoms at rest. Velocities are for the γ ray of 77.3 keV. The splitting has the sign of eQVzz, for the ground level's tabulated quadrupole moment Q of +547 mb (Stone, IAEA, INDC(NDS)-0833, 2021). A site's number counts its element's sites in the structure's order.", "At Au1 the isomer shift comes out as +4.87 mm/s.", "At Au2 the isomer shift comes out as +4.53 mm/s.", "At Au3 the isomer shift comes out as +4.56 mm/s.", "At Au4 the isomer shift comes out as +4.52 mm/s.", "At Au5 the isomer shift comes out as +4.61 mm/s.", "At Au6 the isomer shift comes out as +4.82 mm/s.", "At Au7 the isomer shift comes out as +4.65 mm/s.", "At Au8 the isomer shift comes out as +4.45 mm/s.", "By Löwdin's projections in the DFT code, Au5's d orbitals hold 9.54 electrons, and dxy + dx²−y² − (dxz + dyz)/2 − dz² is 0.00, with z along the axis of Vzz; Au6's d orbitals hold 9.53 electrons, and dxy + dx²−y² − (dxz + dyz)/2 − dz² is 0.00, with z along the axis of Vzz; Au7's d orbitals hold 9.53 electrons, and dxy + dx²−y² − (dxz + dyz)/2 − dz² is 0.00, with z along the axis of Vzz. These counts move charge from anions to cations, so they compare only between sites with like neighbours, and to about 0.03 electron. A positive imbalance makes Vzz more positive, but uneven p orbitals, which aren't counted, often outweigh it.", "The isomer shift is against a source in Pt, from the density at the nucleus by a straight line that is fitted to the measured shifts of 12 sites. It misses those by nearly a fifth of their range, so the shift isn't given as a value."]}, "run_times": {"this_property": ["r²SCAN single point with electric field gradients (24 atoms, 80 k-points): 2.5 min on 4 vCPUs (Intel Xeon).", "r²SCAN single point (24 atoms, 80 k-points): 84 s on 16 vCPUs (Intel Xeon).", "Together these used 32 vCPU-minutes."]}}